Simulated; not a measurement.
{"pair": "V–Te", "atomic_numbers": [23, 52], "series": ["Short-range repulsion between V and another atom", "Short-range repulsion between Te and another atom"], "about": "The energy of two neutral atoms as they're pushed together, over that of the separate atoms in the same method. It sets how an ion scatters and slows in plasma etching, sputtering and implantation. Each value is that of the lowest electronic state found with the nuclei at rest. A real collision can be too fast to stay in that state, and can eject electrons, and in a solid the neighbours change the last few eV.", "method": "All-electron calculations in PySCF, spin-unrestricted, with scalar relativity (spin-free X2C), Gaussian nuclei, density fitting and no spin–orbit coupling. The basis is Dyall's uncontracted all-electron triple-zeta one, to which we added even-tempered diffuse functions, and d and f functions in its gaps. It has no counterpoise correction. Of the functionals, r²SCAN is the main one, and only ωB97M-V has a term for dispersion.", "search": "At each distance r²SCAN searched the spins and the numbers of filled σ, π, δ and φ orbitals, in the like double-zeta basis, with real orbitals and the symmetry C2v. It moved one electron at a time, tried the neighbouring distances' configurations and orbitals, and tried opposite spins on the two atoms. The other methods ranked up to twelve of its configurations within 2 eV of its lowest, in that basis. Its own lowest few and each of theirs were then run in the triple-zeta basis, where each method gives its lowest. They all start from r²SCAN's orbitals, so they can miss a state that it puts higher or lacks, as where Hartree–Fock would part the two spins further, or slide into another of the same symmetry. No solution's stability was tested, so one may be a saddle point, and too high. For each free atom, up to eight within 2 eV were run in every method. A d-block atom was also run from every high-spin filling of its s and d orbitals, and of their hybrids. Under about 100 eV, Hartree–Fock then made a like search of its own for the pair, and gives the lower of its two results. MP2 and CCSD(T) weren't run on that search's states.", "correlated_methods": "CCSD(T) is unrestricted MP2 in the triple-zeta basis, plus the difference between CCSD(T) and MP2 in the double-zeta one, without its highest empty orbitals. For the pair it's the lowest over the configurations that are lowest in r²SCAN, ωB97M-V or MP2. A run with an amplitude over 0.6 has broken down, and isn't counted, for the pair or for an atom. CCSD(T) also needs the same Hartree–Fock determinant in both bases. So under 100 eV it isn't given where a jump in the difference between their MP2 correlation energies suggests otherwise, as at about 0.2% of points. MP2 and CCSD(T) correlate the outer 29 of the 75 electrons, and are given only at distances where a gap still lies between those and the rest. In MP2 tests of four heavy pairs that freeze shallow shells, that raised the repulsion by up to 4% at 20 to 110 eV, and by up to 16% at a few eV.", "formulas": "ZBL, Kr–C and Molière aren't calculations of this pair. They're the general screened Coulomb formulas that simulators of sputtering and implantation use, with the last two on Firsov's screening length, as in SDTrimSP's manual (Mutzke et al., report IPP 2019-02).", "numerical_checks": "A sample of 89 pairs was searched again, about twice as widely. Atoms with open d shells are the hardest to search, and there is one such atom in 39 of those pairs, and two in 14. Of the sample's 1845 distances, the second search was over 0.05 eV lower at 5 (at worst by 0.08 eV, for Mg–La at 2.2 Å, or 4% of its energy of 2.11 eV), and the first at 4 (at worst by 0.12 eV, for Br–Zr at 2 Å, or 7.1% of its energy of -1.67 eV). At 24 test geometries of 12 pairs, a much finer grid, exact integrals on the same density, and dropping fewer nearly dependent functions each moved r²SCAN's repulsion by at most 0.004 eV, and at most 0.7%.", "lab_check": "This sort of pair hasn't been checked against measurements, which we have only for pairs of noble gases. Pairs of noble gases missed our check against 26 curves of 14 pairs, which were fitted to the scattering of fast beams between 1954 and 1974, and mostly come from one review (Leonas, Sov. Phys. Usp. 15, 266 (1973)). At the middles of those curves, from 0.4 to 78 eV, r²SCAN's closest approach is off by a mean 5.4% (the mark was 5%, the signed mean is +3.7% and the worst 13%), CCSD(T)'s by 5.4% and the ZBL formula's by 9.7%. In its changes between pairs, of a mean 0.61 Å, r²SCAN is off by 21% (the mark was a third), with the right sign in 219 of the 222 over 0.1 Å.", "doubts": ["CCSD(T) puts the free V atom's configuration that is lowest in r²SCAN 0.3 eV over another. So the two methods' curves end in unlike atoms, and r²SCAN's last few eV are less sure, as are the formulas' errors against them."], "free_atoms_in_r²SCAN": {"V": {"spin": 5, "highest_filled_level_eV": -2.8, "spin_in_other_methods": {"ωB97M-V": 3, "Hartree–Fock": 3, "CCSD(T)": 3}}, "Te": {"spin": 2, "highest_filled_level_eV": -5.5}}, "energies_eV": [{"distance_Å": 0.3, "r²SCAN": 7714.9, "LDA": 7694.0, "PBE0": 7710.9, "ωB97M-V": 7715.4, "Hartree–Fock": 7727.9, "ZBL": 7783.0, "Kr–C": 7547.3, "Molière": 7899.6}, {"distance_Å": 0.35, "r²SCAN": 5208.2, "LDA": 5190.1, "PBE0": 5204.8, "ωB97M-V": 5208.3, "Hartree–Fock": 5219.5, "ZBL": 5246.1, "Kr–C": 5095.6, "Molière": 5563.6}, {"distance_Å": 0.4, "r²SCAN": 3657.4, "LDA": 3641.2, "PBE0": 3654.3, "ωB97M-V": 3657.5, "Hartree–Fock": 3667.5, "MP2": 3662.1, "CCSD(T)": 3662.9, "ZBL": 3657.9, "Kr–C": 3550.1, "Molière": 4043.8}, {"distance_Å": 0.45, "r²SCAN": 2656.1, "LDA": 2642.1, "PBE0": 2653.8, "ωB97M-V": 2656.6, "Hartree–Fock": 2666.4, "MP2": 2660.6, "CCSD(T)": 2661.7, "ZBL": 2620.8, "Kr–C": 2536.6, "Molière": 3006.3}, {"distance_Å": 0.5, "r²SCAN": 1962.0, "LDA": 1949.9, "PBE0": 1960.2, "ωB97M-V": 1962.6, "Hartree–Fock": 1972.1, "MP2": 1966.0, "CCSD(T)": 1967.1, "ZBL": 1919.9, "Kr–C": 1850.8, "Molière": 2272.5}, {"distance_Å": 0.6, "r²SCAN": 1074.1, "LDA": 1064.9, "PBE0": 1072.8, "ωB97M-V": 1074.9, "Hartree–Fock": 1082.9, "MP2": 1076.4, "CCSD(T)": 1077.7, "ZBL": 1085.3, "Kr–C": 1036.4, "Molière": 1344.9}, {"distance_Å": 0.7, "r²SCAN": 626.1, "LDA": 618.8, "PBE0": 625.5, "ωB97M-V": 627.2, "Hartree–Fock": 635.3, "MP2": 627.2, "CCSD(T)": 629.1, "ZBL": 646.5, "Kr–C": 611.6, "Molière": 822.1}, {"distance_Å": 0.8, "r²SCAN": 392.0, "LDA": 386.0, "PBE0": 391.7, "ωB97M-V": 393.1, "Hartree–Fock": 401.2, "MP2": 392.4, "CCSD(T)": 394.5, "ZBL": 400.3, "Kr–C": 375.2, "Molière": 513.7}, {"distance_Å": 0.9, "r²SCAN": 257.7, "LDA": 252.5, "PBE0": 257.4, "ωB97M-V": 258.4, "Hartree–Fock": 266.1, "MP2": 257.3, "CCSD(T)": 259.4, "ZBL": 255.5, "Kr–C": 237.0, "Molière": 326.3}, {"distance_Å": 1.0, "r²SCAN": 171.9, "LDA": 167.1, "PBE0": 171.7, "ωB97M-V": 172.4, "Hartree–Fock": 179.7, "MP2": 171.2, "CCSD(T)": 173.1, "ZBL": 167.2, "Kr–C": 153.0, "Molière": 209.9}, {"distance_Å": 1.1, "r²SCAN": 113.8, "LDA": 109.9, "PBE0": 113.9, "ωB97M-V": 114.6, "Hartree–Fock": 119.7, "MP2": 113.1, "CCSD(T)": 114.9, "ZBL": 111.8, "Kr–C": 100.5, "Molière": 136.4}, {"distance_Å": 1.2, "r²SCAN": 74.1, "LDA": 71.19, "PBE0": 74.25, "ωB97M-V": 74.78, "Hartree–Fock": 79.34, "MP2": 73.65, "CCSD(T)": 74.84, "ZBL": 76.13, "Kr–C": 66.84, "Molière": 89.36}, {"distance_Å": 1.3, "r²SCAN": 48.83, "LDA": 46.17, "PBE0": 49.02, "ωB97M-V": 49.42, "Hartree–Fock": 53.53, "MP2": 48.38, "CCSD(T)": 49.38, "ZBL": 52.75, "Kr–C": 44.91, "Molière": 58.96}, {"distance_Å": 1.4, "r²SCAN": 32.05, "LDA": 29.38, "PBE0": 32.25, "ωB97M-V": 32.57, "Hartree–Fock": 36.51, "MP2": 31.34, "CCSD(T)": 32.31, "ZBL": 37.13, "Kr–C": 30.42, "Molière": 39.13}, {"distance_Å": 1.5, "r²SCAN": 20.56, "LDA": 18.17, "PBE0": 20.71, "ωB97M-V": 21.0, "Hartree–Fock": 24.96, "MP2": 19.9, "CCSD(T)": 20.75, "ZBL": 26.51, "Kr–C": 20.74, "Molière": 26.11}, {"distance_Å": 1.6, "r²SCAN": 12.54, "LDA": 10.35, "PBE0": 12.72, "ωB97M-V": 13.02, "Hartree–Fock": 17.19, "MP2": 12.02, "CCSD(T)": 12.76, "ZBL": 19.18, "Kr–C": 14.21, "Molière": 17.5}, {"distance_Å": 1.8, "r²SCAN": 3.121, "LDA": 1.282, "PBE0": 3.323, "ωB97M-V": 3.621, "Hartree–Fock": 7.248, "MP2": 2.956, "CCSD(T)": 3.368, "ZBL": 10.4, "Kr–C": 6.766, "Molière": 7.946}, {"distance_Å": 2.0, "r²SCAN": -1.169, "LDA": -2.717, "PBE0": -0.956, "ωB97M-V": -0.675, "Hartree–Fock": 2.373, "MP2": -0.997, "CCSD(T)": -0.912, "ZBL": 5.864, "Kr–C": 3.265, "Molière": 3.654}, {"distance_Å": 2.2, "r²SCAN": -2.868, "LDA": -4.194, "PBE0": -2.64, "ωB97M-V": -2.351, "Hartree–Fock": 0.185, "MP2": -2.397, "CCSD(T)": -2.579, "ZBL": 3.412, "Kr–C": 1.593, "Molière": 1.697}], "closest_approach": {"about": "The turning point of a head-on collision with that energy in the centre-of-mass frame, by interpolating each method's energies.", "values": [{"energy_eV": 1, "distance_Å": {"r²SCAN": 1.878, "LDA": 1.81, "PBE0": 1.887, "ωB97M-V": 1.9, "Hartree–Fock": 2.086, "MP2": 1.876, "CCSD(T)": 1.889, "ZBL": 2.687, "Kr–C": 2.331, "Molière": 2.339}, "formulas'_errors_in_%_of_r²SCAN's_distance": {"ZBL": 43.1, "Kr–C": 24.1, "Molière": 24.6}, "of_the_methods_but_Hartree–Fock": {"spread_in_%_of_r²SCAN's_distance": 4.8, "against_ZBL": "all stop the atoms closer together"}}, {"energy_eV": 3, "distance_Å": {"r²SCAN": 1.804, "LDA": 1.747, "PBE0": 1.811, "ωB97M-V": 1.821, "Hartree–Fock": 1.967, "MP2": 1.798, "CCSD(T)": 1.812, "ZBL": 2.249, "Kr–C": 2.023, "Molière": 2.051}, "formulas'_errors_in_%_of_r²SCAN's_distance": {"ZBL": 24.7, "Kr–C": 12.2, "Molière": 13.7}, "of_the_methods_but_Hartree–Fock": {"spread_in_%_of_r²SCAN's_distance": 4.1, "against_ZBL": "all stop the atoms closer together"}}, {"energy_eV": 10, "distance_Å": {"r²SCAN": 1.641, "LDA": 1.605, "PBE0": 1.644, "ωB97M-V": 1.649, "Hartree–Fock": 1.73, "MP2": 1.633, "CCSD(T)": 1.645, "ZBL": 1.813, "Kr–C": 1.694, "Molière": 1.741}, "formulas'_errors_in_%_of_r²SCAN's_distance": {"ZBL": 10.5, "Kr–C": 3.3, "Molière": 6.1}, "of_the_methods_but_Hartree–Fock": {"spread_in_%_of_r²SCAN's_distance": 2.7, "against_ZBL": "all stop the atoms closer together"}}, {"energy_eV": 30, "distance_Å": {"r²SCAN": 1.415, "LDA": 1.395, "PBE0": 1.417, "ωB97M-V": 1.419, "Hartree–Fock": 1.451, "MP2": 1.41, "CCSD(T)": 1.417, "ZBL": 1.463, "Kr–C": 1.404, "Molière": 1.466}, "formulas'_errors_in_%_of_r²SCAN's_distance": {"ZBL": 3.4, "Kr–C": -0.8, "Molière": 3.5}, "of_the_methods_but_Hartree–Fock": {"spread_in_%_of_r²SCAN's_distance": 1.7, "against_ZBL": "all stop the atoms closer together"}}, {"energy_eV": 100, "distance_Å": {"r²SCAN": 1.13, "LDA": 1.122, "PBE0": 1.131, "ωB97M-V": 1.132, "Hartree–Fock": 1.144, "MP2": 1.129, "CCSD(T)": 1.133, "ZBL": 1.128, "Kr–C": 1.101, "Molière": 1.173}, "formulas'_errors_in_%_of_r²SCAN's_distance": {"ZBL": -0.2, "Kr–C": -2.6, "Molière": 3.8}, "of_the_methods_but_Hartree–Fock": {"spread_in_%_of_r²SCAN's_distance": 0.9, "against_ZBL": "they disagree on the sign"}}, {"energy_eV": 300, "distance_Å": {"r²SCAN": 0.863, "LDA": 0.859, "PBE0": 0.863, "ωB97M-V": 0.864, "Hartree–Fock": 0.87, "MP2": 0.863, "CCSD(T)": 0.865, "ZBL": 0.864, "Kr–C": 0.848, "Molière": 0.919}, "formulas'_errors_in_%_of_r²SCAN's_distance": {"ZBL": 0.1, "Kr–C": -1.7, "Molière": 6.5}, "of_the_methods_but_Hartree–Fock": {"spread_in_%_of_r²SCAN's_distance": 0.7, "against_ZBL": "they disagree on the sign"}}, {"energy_eV": 1000, "distance_Å": {"r²SCAN": 0.613, "LDA": 0.611, "PBE0": 0.612, "ωB97M-V": 0.613, "Hartree–Fock": 0.614, "MP2": 0.613, "CCSD(T)": 0.613, "ZBL": 0.615, "Kr–C": 0.607, "Molière": 0.66}, "formulas'_errors_in_%_of_r²SCAN's_distance": {"ZBL": 0.4, "Kr–C": -1.0, "Molière": 7.7}, "of_the_methods_but_Hartree–Fock": {"spread_in_%_of_r²SCAN's_distance": 0.4, "against_ZBL": "all stop the atoms closer together"}}, {"energy_eV": 3000, "distance_Å": {"r²SCAN": 0.4305, "LDA": 0.4298, "PBE0": 0.4304, "ωB97M-V": 0.4306, "Hartree–Fock": 0.4311, "MP2": 0.4309, "CCSD(T)": 0.4309, "ZBL": 0.4293, "Kr–C": 0.4246, "Molière": 0.4504}, "formulas'_errors_in_%_of_r²SCAN's_distance": {"ZBL": -0.3, "Kr–C": -1.4, "Molière": 4.6}, "of_the_methods_but_Hartree–Fock": {"spread_in_%_of_r²SCAN's_distance": 0.3, "against_ZBL": "all stop the atoms farther apart"}}]}, "momentum_transfer_cross_section": {"about": "The classical scattering integral of 1 − cos θ over the impact area, at that energy in the centre-of-mass frame, by our own quadrature. A calculated curve counts only where it's positive, so the pair's attraction is left out. The nuclear stopping is the energy that the moving atom loses to one at rest, integrated over the impact area, and so is that area times half its loss in a head-on collision. It's for the elements' mean masses, and leaves out electronic stopping.", "values": [{"energy_eV": 100, "area_Å²": {"r²SCAN": 4.67, "LDA": 4.6, "PBE0": 4.68, "ωB97M-V": 4.69, "Hartree–Fock": 4.79, "MP2": 4.66, "CCSD(T)": 4.69, "ZBL": 4.68, "Kr–C": 4.43, "Molière": 4.95}, "formulas'_errors_in_%_of_r²SCAN's_area": {"ZBL": 0.1, "Kr–C": -5.3, "Molière": 6.0}, "nuclear_stopping": {"V on Te": {"energy_in_the_laboratory_eV": 140, "eV_Å²": {"r²SCAN": 267.0, "ZBL": 267.0}}, "Te on V": {"energy_in_the_laboratory_eV": 350, "eV_Å²": {"r²SCAN": 668.0, "ZBL": 669.0}}}}, {"energy_eV": 300, "area_Å²": {"r²SCAN": 2.87, "LDA": 2.84, "PBE0": 2.87, "ωB97M-V": 2.87, "Hartree–Fock": 2.92, "MP2": 2.87, "CCSD(T)": 2.88, "ZBL": 2.81, "Kr–C": 2.71, "Molière": 3.14}, "formulas'_errors_in_%_of_r²SCAN's_area": {"ZBL": -2.0, "Kr–C": -5.6, "Molière": 9.5}, "nuclear_stopping": {"V on Te": {"energy_in_the_laboratory_eV": 420, "eV_Å²": {"r²SCAN": 491.0, "ZBL": 482.0}}, "Te on V": {"energy_in_the_laboratory_eV": 1051, "eV_Å²": {"r²SCAN": 1230.0, "ZBL": 1210.0}}}}, {"energy_eV": 1000, "area_Å²": {"r²SCAN": 1.47, "LDA": 1.46, "PBE0": 1.47, "ωB97M-V": 1.47, "Hartree–Fock": 1.48, "MP2": 1.47, "CCSD(T)": 1.48, "ZBL": 1.49, "Kr–C": 1.44, "Molière": 1.71}, "formulas'_errors_in_%_of_r²SCAN's_area": {"ZBL": 0.9, "Kr–C": -2.1, "Molière": 16.2}, "nuclear_stopping": {"V on Te": {"energy_in_the_laboratory_eV": 1399, "eV_Å²": {"r²SCAN": 840.0, "ZBL": 848.0}}, "Te on V": {"energy_in_the_laboratory_eV": 3505, "eV_Å²": {"r²SCAN": 2110.0, "ZBL": 2120.0}}}}, {"energy_eV": 3000, "area_Å²": {"r²SCAN": 0.762, "LDA": 0.759, "PBE0": 0.761, "ωB97M-V": 0.762, "Hartree–Fock": 0.764, "MP2": 0.763, "CCSD(T)": 0.763, "ZBL": 0.756, "Kr–C": 0.738, "Molière": 0.857}, "formulas'_errors_in_%_of_r²SCAN's_area": {"ZBL": -0.7, "Kr–C": -3.1, "Molière": 12.5}, "nuclear_stopping": {"V on Te": {"energy_in_the_laboratory_eV": 4198, "eV_Å²": {"r²SCAN": 1300.0, "ZBL": 1290.0}}, "Te on V": {"energy_in_the_laboratory_eV": 10515, "eV_Å²": {"r²SCAN": 3270.0, "ZBL": 3240.0}}}}]}, "electronic_states": {"about": "In r²SCAN. The screening is the energy as a share of the bare nuclei's repulsion. The spin is the excess of electrons with one spin over those with the other, or 2S. Where S² is well over S(S + 1), the determinant mixes several spin states, and its spin needn't be the true ground state's. Other methods' spins are given where their lowest configuration's differs. A dipole is positive if the second atom's end is. The next configuration's energy is over the lowest's, and is given only where one that was run lies within 1 eV. It has to differ in its numbers of σ, π, δ or φ electrons, or of doubly filled orbitals.", "values": [{"distance_Å": 0.3, "screening": 0.134, "electrons": "29 σ, 32 π, 12 δ, 2 φ", "S²": 1.76, "highest_filled_level_eV": -5.08, "dipole_D": 1.11, "next_configuration_eV": 0.47, "starts_tried": 13}, {"distance_Å": 0.35, "screening": 0.106, "electrons": "30 σ, 32 π, 12 δ, 1 φ", "S²": 0.76, "highest_filled_level_eV": -5.57, "dipole_D": 1.86, "starts_tried": 11}, {"distance_Å": 0.4, "screening": 0.0849, "electrons": "31 σ, 32 π, 12 δ", "S²": 0.75, "highest_filled_level_eV": -5.04, "dipole_D": -0.38, "starts_tried": 9}, {"distance_Å": 0.45, "screening": 0.0694, "electrons": "31 σ, 32 π, 12 δ", "S²": 0.76, "highest_filled_level_eV": -6.0, "dipole_D": -2.28, "starts_tried": 9}, {"distance_Å": 0.5, "screening": 0.057, "electrons": "31 σ, 32 π, 12 δ", "S²": 0.76, "highest_filled_level_eV": -4.99, "dipole_D": -1.06, "starts_tried": 13}, {"distance_Å": 0.6, "screening": 0.0374, "electrons": "31 σ, 32 π, 12 δ", "S²": 0.76, "highest_filled_level_eV": -4.09, "dipole_D": -0.44, "next_configuration_eV": 0.99, "starts_tried": 13}, {"distance_Å": 0.7, "screening": 0.0254, "electrons": "31 σ, 32 π, 12 δ", "S²": 0.78, "highest_filled_level_eV": -3.84, "dipole_D": 0.28, "next_configuration_eV": 0.16, "starts_tried": 14}, {"distance_Å": 0.8, "screening": 0.0182, "electrons": "30 σ, 33 π, 12 δ", "S²": 0.75, "highest_filled_level_eV": -3.46, "dipole_D": -3.0, "next_configuration_eV": 0.9, "starts_tried": 15}, {"distance_Å": 0.9, "screening": 0.0135, "electrons": "30 σ, 33 π, 12 δ", "S²": 0.75, "highest_filled_level_eV": -4.48, "dipole_D": -3.37, "starts_tried": 16}, {"screening": 0.00998, "electrons": "30 σ, 33 π, 12 δ", "S²": 0.77, "highest_filled_level_eV": -4.12, "dipole_D": -2.74, "spin_in_other_methods": {"Hartree–Fock": 3}, "next_configuration_eV": 0.39, "starts_tried": 20}, {"distance_Å": 1.1, "screening": 0.00727, "electrons": "31 σ, 34 π, 10 δ", "spin": 5, "S²": 8.77, "highest_filled_level_eV": -5.32, "dipole_D": -0.83, "next_configuration_eV": 0.2, "starts_tried": 22}, {"distance_Å": 1.2, "screening": 0.00516, "electrons": "31 σ, 34 π, 10 δ", "spin": 5, "S²": 8.77, "highest_filled_level_eV": -4.6, "dipole_D": -0.68, "next_configuration_eV": 0.72, "starts_tried": 38}, {"distance_Å": 1.3, "screening": 0.00369, "electrons": "31 σ, 34 π, 10 δ", "spin": 5, "S²": 8.77, "highest_filled_level_eV": -4.19, "dipole_D": -0.41, "spin_in_other_methods": {"LDA": 3}, "next_configuration_eV": 0.28, "starts_tried": 38}, {"distance_Å": 1.4, "screening": 0.00261, "electrons": "32 σ, 33 π, 10 δ", "spin": 5, "S²": 8.79, "highest_filled_level_eV": -3.69, "dipole_D": -0.48, "spin_in_other_methods": {"LDA": 3, "PBE0": 3, "ωB97M-V": 3, "MP2": 3, "CCSD(T)": 3}, "next_configuration_eV": 0.05, "starts_tried": 36}, {"distance_Å": 1.5, "screening": 0.00179, "electrons": "33 σ, 32 π, 10 δ", "spin": 3, "S²": 3.81, "highest_filled_level_eV": -4.08, "dipole_D": -1.3, "spin_in_other_methods": {"Hartree–Fock": 5}, "next_configuration_eV": 0.33, "starts_tried": 34}, {"distance_Å": 1.6, "screening": 0.00116, "electrons": "33 σ, 32 π, 10 δ", "spin": 3, "S²": 3.82, "highest_filled_level_eV": -4.33, "dipole_D": -2.31, "spin_in_other_methods": {"Hartree–Fock": 5}, "next_configuration_eV": 0.82, "starts_tried": 26}, {"distance_Å": 1.8, "screening": 0.000326, "electrons": "33 σ, 32 π, 10 δ", "spin": 3, "S²": 3.84, "highest_filled_level_eV": -4.04, "dipole_D": -3.46, "next_configuration_eV": 0.39, "starts_tried": 26}, {"distance_Å": 2.0, "screening": -0.000136, "electrons": "33 σ, 32 π, 10 δ", "spin": 3, "S²": 3.9, "highest_filled_level_eV": -4.18, "dipole_D": -4.21, "next_configuration_eV": 0.49, "starts_tried": 26}, {"distance_Å": 2.2, "screening": -0.000366, "electrons": "33 σ, 32 π, 10 δ", "spin": 3, "S²": 3.99, "highest_filled_level_eV": -4.39, "dipole_D": -4.86, "next_configuration_eV": 0.4, "starts_tried": 30}]}, "convergence_with_the_basis": [{"distance_Å": 0.45, "r²SCAN_eV": {"double_zeta": 2698.0, "triple_zeta": 2656.1, "quadruple_zeta": 2649.3}, "triple_over_quadruple_in_%": 0.3}, {"distance_Å": 0.9, "r²SCAN_eV": {"double_zeta": 263.5, "triple_zeta": 257.7, "quadruple_zeta": 256.9}, "triple_over_quadruple_in_%": 0.3}, {"distance_Å": 1.4, "r²SCAN_eV": {"double_zeta": 32.3, "triple_zeta": 32.05, "quadruple_zeta": 32.0}, "triple_over_quadruple_in_%": 0.2}, {"distance_Å": 1.8, "r²SCAN_eV": {"double_zeta": 3.065, "triple_zeta": 3.121, "quadruple_zeta": 3.104}, "triple_over_quadruple_in_%": 0.6}], "against_VASP": {"about": "How close VASP's PAW files can come. These are other runs than those above: r²SCAN without spin and with Fermi smearing of 0.3 eV, for the pair and its atoms, so that both codes treat spin and occupations alike. The values are free energies. VASP had its PBE-made files, a cubic box of 11 Å and the stated cutoff. Its error is against PySCF with all electrons, and includes those of its frozen cores, its overlapping spheres, its cutoff and its box, and that of PySCF's basis. The box's reached 3.5% in tests with Cs, at 3 eV. VASP's error is given as a percentage only where the all-electron repulsion is over 3 eV. A null is a run that didn't converge or finish, as VASP's may not where its spheres overlap far.", "values": [{"distance_Å": 0.9, "all_electrons_eV": 255.1, "VASP_eV": {"V and Te at 400 eV": 36.96, "V_pv and Te at 400 eV": 62.66, "V_sv_GW and Te_sv_GW at 900 eV": 289.8}, "error_in_%": {"V and Te at 400 eV": -85.5, "V_pv and Te at 400 eV": -75.4, "V_sv_GW and Te_sv_GW at 900 eV": 13.6}}, {"distance_Å": 1.0, "all_electrons_eV": 169.3, "VASP_eV": {"V and Te at 400 eV": 29.77, "V_pv and Te at 400 eV": 46.95, "V_sv_GW and Te_sv_GW at 900 eV": 178.6}, "error_in_%": {"V and Te at 400 eV": -82.4, "V_pv and Te at 400 eV": -72.3, "V_sv_GW and Te_sv_GW at 900 eV": 5.5}}, {"distance_Å": 1.1, "all_electrons_eV": 111.6, "VASP_eV": {"V and Te at 400 eV": 25.62, "V_pv and Te at 400 eV": 38.92, "V_sv_GW and Te_sv_GW at 900 eV": 112.9}, "error_in_%": {"V and Te at 400 eV": -77.1, "V_pv and Te at 400 eV": -65.1, "V_sv_GW and Te_sv_GW at 900 eV": 1.2}}, {"distance_Å": 1.2, "all_electrons_eV": 72.71, "VASP_eV": {"V and Te at 400 eV": 22.72, "V_pv and Te at 400 eV": 33.46, "V_sv_GW and Te_sv_GW at 900 eV": 73.38}, "error_in_%": {"V and Te at 400 eV": -68.8, "V_pv and Te at 400 eV": -54.0, "V_sv_GW and Te_sv_GW at 900 eV": 0.9}}, {"distance_Å": 1.3, "all_electrons_eV": 47.39, "VASP_eV": {"V and Te at 400 eV": 19.93, "V_pv and Te at 400 eV": 28.12, "V_sv_GW and Te_sv_GW at 900 eV": 48.05}, "error_in_%": {"V and Te at 400 eV": -57.9, "V_pv and Te at 400 eV": -40.6, "V_sv_GW and Te_sv_GW at 900 eV": 1.4}}, {"distance_Å": 1.4, "all_electrons_eV": 30.86, "VASP_eV": {"V and Te at 400 eV": 16.33, "V_pv and Te at 400 eV": 22.03, "V_sv_GW and Te_sv_GW at 900 eV": 31.07}, "error_in_%": {"V and Te at 400 eV": -47.1, "V_pv and Te at 400 eV": -28.6, "V_sv_GW and Te_sv_GW at 900 eV": 0.7}}, {"distance_Å": 1.5, "all_electrons_eV": 19.23, "VASP_eV": {"V and Te at 400 eV": 12.01, "V_pv and Te at 400 eV": 15.66, "V_sv_GW and Te_sv_GW at 900 eV": 19.22}, "error_in_%": {"V and Te at 400 eV": -37.5, "V_pv and Te at 400 eV": -18.5, "V_sv_GW and Te_sv_GW at 900 eV": 0.0}}, {"distance_Å": 1.6, "all_electrons_eV": 11.02, "VASP_eV": {"V and Te at 400 eV": 7.709, "V_pv and Te at 400 eV": 9.796, "V_sv_GW and Te_sv_GW at 900 eV": 10.97}, "error_in_%": {"V and Te at 400 eV": -30.1, "V_pv and Te at 400 eV": -11.1, "V_sv_GW and Te_sv_GW at 900 eV": -0.5}}, {"distance_Å": 1.8, "all_electrons_eV": 1.621, "VASP_eV": {"V and Te at 400 eV": 1.018, "V_pv and Te at 400 eV": 1.482, "V_sv_GW and Te_sv_GW at 900 eV": 1.581}}, {"distance_Å": 2.0, "all_electrons_eV": -2.458, "VASP_eV": {"V and Te at 400 eV": -2.605, "V_pv and Te at 400 eV": -2.493, "V_sv_GW and Te_sv_GW at 900 eV": -2.478}}, {"distance_Å": 2.2, "all_electrons_eV": -3.939, "VASP_eV": {"V and Te at 400 eV": -4.001, "V_pv and Te at 400 eV": -3.944, "V_sv_GW and Te_sv_GW at 900 eV": -3.945}}]}, "run_times": ["a free atom's levels in PySCF, in r²SCAN and then Hartree–Fock, to choose its frozen core, 2 runs (1 atoms): 5 s each on 16 vCPUs (AMD EPYC).", "all-electron runs of a free atom in PySCF: a search of its configurations in r²SCAN, and then LDA, PBE0, ωB97M-V, Hartree–Fock, MP2 and CCSD(T), 2 runs (1 atoms): 67 to 179 s each on 16 vCPUs (AMD EPYC).", "all-electron runs of the pair at each distance in PySCF: a search of its configurations in r²SCAN, and then LDA, PBE0, ωB97M-V, Hartree–Fock, MP2 and CCSD(T) (2 atoms): 5,050 s on 32 vCPUs (AMD EPYC).", "a search of the pair's configurations, in all-electron Hartree–Fock in PySCF (2 atoms): 3,074 s on 16 vCPUs (AMD EPYC).", "all-electron runs of a free atom in PySCF, from each high-spin filling of its s and d orbitals: r²SCAN, LDA, PBE0, ωB97M-V, Hartree–Fock, MP2 and CCSD(T) (1 atoms): 87 s on 16 vCPUs (Intel Xeon).", "all-electron r²SCAN single points without spin in PySCF, of the pair and its atoms (2 atoms): 321 s on 16 vCPUs (Intel Xeon)."]}